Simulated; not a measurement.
{"formula": "BaPtAs", "space_group": "P2_13", "property": "electric field gradients and quadrupole couplings", "method": {"name": "r²SCAN+rVV10", "program": "dft", "known_error": "In our tests on 74 crystals, 83 quadrupole couplings of various elements lay typically 10% from the measured ones, and within 25% four times in five, though small ones can be far off."}, "notes": ["The gradients are for atoms at rest. Vzz is the tensor's principal value of largest size. A coupling is the size of eQVzz/h, for the isotope's tabulated quadrupole moment Q (Stone, IAEA, INDC(NDS)-0833, 2021).", "Spin–orbit coupling is left out, which can move the gradients at and beside Pt. In our tests it moved some heavy elements' by next to nothing, and Bi's in Bi₂Se₃ by over half."], "caution": "Some of these results are doubtful; see the notes after them.", "structure": {"cell": {"a": 6.728}, "sites": [["Ba", "4a", 0.1132, 0.1132, 0.1132], ["Pt", "4a", 0.4034, 0.4034, 0.4034], ["As", "4a", 0.8287, 0.8287, 0.8287]], "relaxed_in": "r²SCAN+rVV10", "starting_structure": "a calculated one from the Materials Project"}, "values": {"sites": {"Ba": {"Vzz_1e21_V_per_m2": -3.33, "asymmetry": 0.0, "isotope": "137Ba", "quadrupole_coupling_size_MHz": 19.0, "highest_NQR_line_MHz": 9.5}, "Pt": {"Vzz_1e21_V_per_m2": null}, "As": {"Vzz_1e21_V_per_m2": -4.22, "asymmetry": 0.0, "Vzz_axis": "along ⟨111⟩", "isotope": "75As", "quadrupole_coupling_size_MHz": 31.8, "highest_NQR_line_MHz": 15.9}}}, "ground_state": {"method": "r²SCAN+rVV10", "program": "dft", "energy_above_hull_meV_per_atom": 0, "magnetic_order": "none"}, "notes_on_the_results": {"notes": ["In 10²¹ V/m², Vzz comes out as +34.1 (asymmetry 0.00) at Pt. That isn't given as a value, since it's what is left of large parts that cancel, on which our codes have disagreed.", "Among the atoms of As, Vzz lies along 4 different directions.", "By Löwdin's projections, As's p orbital along the axis of Vzz holds 1.26 electrons, and the two across it 1.22 each on average. These counts move charge from anions to cations, so they compare only between sites with like neighbours, and to about 0.03 electron. In our tests an imbalance of under 0.2 electron followed the gradient poorly.", "At Ba, a coarser mesh of k-points may change the gradient by up to a quarter, or by 0.04 × 10²¹ V/m² where it is small.", "The remaining notes are on the crystal's structure and ground state.", "Only estimates put some other structures of this formula higher, so one may still be lower. They rest partly on a stored DFT result in the DFT code's r²SCAN, shifted by a fit to the scale of the DFT code's r²SCAN+rVV10, and partly on a structure that a learned potential relaxed, and DFT didn't."]}, "run_times": {"this_property": ["r²SCAN+rVV10 single point with electric field gradients, 2 runs (12 atoms): 14 s (686 k-points) and 14 s (432 k-points) on 16 vCPUs (AMD EPYC).", "r²SCAN+rVV10 single point (12 atoms, 432 k-points): 15 s on 16 vCPUs (AMD EPYC).", "Together these used 11 vCPU-minutes."]}}